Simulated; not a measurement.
{"formula": "C6H16Cl2GeN8", "space_group": "C2/c", "property": "Bader charges", "method": {"name": "r²SCAN+rVV10, with Bader's analysis of the density", "program": "our DFT code", "known_error": "In our tests on over 100 crystals, our DFT code's and VASP's mean charges of an element differed by 0.01 e in the median, and by about 0.3 e at most, in perchlorates, where our DFT code's match a calculation with all the electrons."}, "notes": ["Sites are numbered by element in the order of the structure's list, and are given only where an element's atoms differ by 0.05 e or more.", "A Bader charge is not an oxidation state: in a salt it's usually smaller, and in an alloy it also counts how the atoms share the space.", "Our own script averages the atoms' charges, and gives any maximum of the density on a bond between two like atoms of a non-metal or metalloid to those atoms.", "The remaining notes are on the crystal's structure and ground state.", "r²SCAN makes azides too stable beside N₂. So an azide can seem stable though the real one would release energy by giving off N₂.", "In a crystal of molecules, the gap in r²SCAN+rVV10 was typically 35 to 45% narrower than by G₀W₀ in our tests."], "values": {"mean_charges_e": {"Ge": 2.06, "C": 0.27, "N": -0.44, "H": 0.07, "Cl": -0.61}, "charges_of_unlike_sites_e": {"N1": -0.44, "N2": -0.19, "N3": 0.0, "N4": -1.11}, "mean_basin_volumes_Å3": {"Ge": 8.1, "C": 8.3, "N": 12.3, "H": 5.8, "Cl": 29.6}}, "structure": {"cell": {"a": 8.318, "b": 13.149, "c": 12.175, "beta": 108.37}, "sites": [["Ge", "4e", 0, 0.148, 0.25], ["C", "8f", 0.0616, 0.0662, 0.8105], ["C", "8f", 0.1896, 0.4851, 0.7195], ["C", "8f", 0.2492, 0.0413, 0.4567], ["N", "8f", 0.0791, 0.1402, 0.1143], ["N", "8f", 0.0862, 0.2199, 0.0668], ["N", "8f", 0.0956, 0.293, 0.0189], ["N", "8f", 0.1694, 0.0267, 0.33], ["H", "8f", -0.005, 0.0658, 0.8747], ["H", "8f", 0.1064, 0.454, 0.1728], ["H", "8f", 0.1212, 0.4133, 0.7086], ["H", "8f", 0.1421, 0.1337, 0.8251], ["H", "8f", 0.1509, 0.0507, 0.4968], ["H", "8f", 0.1757, 0.4737, 0.0088], ["H", "8f", 0.171, 0.3914, 0.5283], ["H", "8f", 0.2376, 0.504, 0.8106], ["Cl", "8f", 0.2039, 0.2667, 0.3326]], "relaxed_in": "r²SCAN+rVV10", "starting_structure": "a measured one from the Crystallography Open Database"}, "ground_state": {"method": "r²SCAN+rVV10", "program": "our DFT code", "energy_above_hull_meV_per_atom": 288, "magnetic_order": "none"}, "notes_on_the_results": {"notes": ["The basins leave out 2% of the cell, where the density is under 0.001 electrons per bohr³."]}, "run_times": {"this_property": ["Our DFT code, r²SCAN+rVV10 single point with Bader charges (66 atoms, 63 k-points): 25 s on 16 vCPUs (Intel Xeon)."]}}